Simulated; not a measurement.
{"formula": "CsNb4Cl11", "space_group": "Pmma", "property": "electric field gradients and quadrupole couplings", "method": {"name": "r²SCAN", "program": "dft", "known_error": "In our tests on 74 crystals, 83 quadrupole couplings of various elements lay typically 10% from the measured ones, and within 25% four times in five, though small ones can be far off."}, "notes": ["The gradients are for atoms at rest. Vzz is the tensor's principal value of largest size. A coupling is the size of eQVzz/h, for the isotope's tabulated quadrupole moment Q (Stone, IAEA, INDC(NDS)-0833, 2021). A site's number counts its element's sites in the structure's order."], "caution": "Some of these results are doubtful; see the notes after them.", "values": {"sites": {"Cs": {"Vzz_1e21_V_per_m2": -0.83, "asymmetry": 0.77, "isotope": "133Cs", "quadrupole_coupling_size_MHz": 0.069, "highest_NQR_line_MHz": 0.014}, "Nb1": {"Vzz_1e21_V_per_m2": -6.78, "asymmetry": 0.93, "isotope": "93Nb", "quadrupole_coupling_size_MHz": 52.4, "highest_NQR_line_MHz": 8.1}, "Nb2": {"Vzz_1e21_V_per_m2": -7.68, "asymmetry": 0.72, "isotope": "93Nb", "quadrupole_coupling_size_MHz": 59.4, "highest_NQR_line_MHz": 9.48}, "Cl1": {"Vzz_1e21_V_per_m2": -8.95, "asymmetry": 0.09, "Vzz_axis": "along b", "isotope": "35Cl", "quadrupole_coupling_size_MHz": 17.7, "highest_NQR_line_MHz": 8.85}, "Cl2": {"Vzz_1e21_V_per_m2": -10.8, "asymmetry": 0.64, "Vzz_axis": "at 89° to its shortest bond (to Nb)", "isotope": "35Cl", "quadrupole_coupling_size_MHz": 21.4, "highest_NQR_line_MHz": 11.4}, "Cl3": {"Vzz_1e21_V_per_m2": 3.21, "asymmetry": 0.19, "Vzz_axis": "at 37° to its shortest bond (to Nb)", "isotope": "35Cl", "quadrupole_coupling_size_MHz": 6.34, "highest_NQR_line_MHz": 3.19}, "Cl4": {"Vzz_1e21_V_per_m2": -9.07, "asymmetry": 0.18, "Vzz_axis": "at 87° to its shortest bond (to Nb)", "isotope": "35Cl", "quadrupole_coupling_size_MHz": 17.9, "highest_NQR_line_MHz": 9.0}, "Cl5": {"Vzz_1e21_V_per_m2": -8.84, "asymmetry": 0.4, "Vzz_axis": "at 88° to its shortest bond (to Nb)", "isotope": "35Cl", "quadrupole_coupling_size_MHz": 17.5, "highest_NQR_line_MHz": 8.97}}}, "structure": {"cell": {"a": 16.232, "b": 6.977, "c": 6.922}, "sites": [["Cs", "2e", 0.25, 0, 0.4806], ["Nb", "4g", 0, 0.2874, 0], ["Nb", "4j", 0.1406, 0.5, 0.8798], ["Cl", "2f", 0.25, 0.5, 0.6001], ["Cl", "4i", 0.0831, 0, 0.133], ["Cl", "4j", 0.0862, 0.5, 0.2084], ["Cl", "4k", 0.25, 0.2678, 0.0124], ["Cl", "8l", 0.0774, 0.2493, 0.6898]], "relaxed_in": "r²SCAN", "starting_structure": "a measured one from the Crystallography Open Database"}, "ground_state": {"method": "r²SCAN", "program": "dft", "energy_above_hull_meV_per_atom": 0, "magnetic_order": "none"}, "notes_on_the_results": {"notes": ["By Löwdin's projections, Cl1's p orbital along the axis of Vzz holds 1.89 electrons, and the two across it 1.77 each on average; Cl2's p orbital along the axis of Vzz holds 1.93 electrons, and the two across it 1.75 each on average; Cl4's p orbital along the axis of Vzz holds 1.90 electrons, and the two across it 1.75 each on average. These counts move charge from anions to cations, so they compare only between sites with like neighbours, and to about 0.03 electron. In our tests an imbalance of under 0.2 electron followed the gradient poorly.", "Where the asymmetry is near 1, Vzz's sign and axis say little.", "The remaining notes are on the crystal's structure and ground state.", "Its volume ends 5% larger than in the measured structure from which it began, which is beyond the usual error.", "At its size, the gap in r²SCAN is typically 20 to 40% too narrow, by our tests, and can be under half the real one."]}, "run_times": {"this_property": ["r²SCAN single point with electric field gradients (32 atoms, 60 k-points): 17 s on 16 vCPUs (AMD EPYC).", "r²SCAN single point (32 atoms, 60 k-points): 24 s on 16 vCPUs (AMD EPYC).", "Together these used 11 vCPU-minutes."]}}